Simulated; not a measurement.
{"material": "amorphous SiO₂/largely crystalline HfO₂ with an oxide layer of 75% Na and 25% Dy", "family": "dipole layers between amorphous silica and largely crystalline hafnia", "design": {"dopant": "Na", "codopant": "Dy", "share": 25}, "added_cations_1e14_per_cm2": {"Dy": 1.81, "Na": 5.44}, "method": "Learned potentials made this structure. NEP89 quenched the two films, and PET-MAD relaxed them, and then, with every mass set to 25 u, melted the middle of the stack at 5000 K, held it at 3200 K for 4.5 ps, cooled it to 1400 K in 9 ps and then to 100 K, and relaxed it. r²SCAN in our DFT code at 500 eV (PAW, Γ point, dipole correction) then relaxed it for up to 12 steps, towards 0.12 eV/Å. Atoms tagged 0 stayed where the potentials put them, and those tagged 2 moved as one body. The undoped stacks' and crystalline oxides' values were calculated beforehand in our DFT code, with the same PAW files. A threshold shift is the vacuum step of a blank, which is the same stack with a layer of HfO₂, less this stack's. The learned potential is poor for open 4f shells, so it melted Y in place of Dy, and only the DFT relaxation tells the two apart. There Dy is trivalent, with its 4f electrons held in the core, so their levels are left out of the gap.", "check_against_measurements": "This method missed its check: for six elements, differences between mean shifts were 0.32 V off, where 0.25 was allowed and predicting no change gives 0.44. That supports a large change's direction, and not its size. The other quantities are unchecked. Measured with Dy alone, in other stacks: about −0.25 V from a 1 nm cap, of which an unknown share reached the interface (Van Elshocht et al., Journal of Vacuum Science and Technology B 27, 209, 2009). No measured shift was compared for Na.", "limits": "There is no silicon channel, gate metal or fixed charge, and the layer was put at the interface by hand. The potentials have no explicit long-range electrostatics. PET-MAD's energies favour large dipoles more than r²SCAN's do, so it probably exaggerates differences between layers. The slab's free faces can set its gap. The melt's height is fixed by an assumed volume for each oxide, which the added thickness mostly repeats.", "note": "This is one small glass. Its step scatters from glass to glass by 0.6 to 1.2 V, depending on the layer, so only the mean of many is a prediction. A state's shares are as our DFT code divides it among the atoms, and another division would give other shares.", "caution": "Some of these results are doubtful; see the notes after them.", "zero_of_the_shifts": "The blank only adds HfO₂ to HfO₂, which should shift nothing, yet its vacuum step lies 0.26 ± 0.05 V from that of the stack with no layer, for an unknown cause. So the zero of these shifts is unsure by about that much, and those from the blank were mostly more negative than the measured ones.", "threshold_shift_of_all_cells_V": {"mean": -1.34, "standard_error": 0.082, "cells": 127, "mean_from_the_stack_with_no_layer": -1.087}, "r2SCAN": {"vacuum_step_hafnia_less_silica_eV": -1.442, "slab_gap_eV": 3.976, "highest_filled_state_shares": {"Si": 0.03, "O": 0.95, "Hf": 0.01, "Na": 0.01, "Dy": 0.01}, "lowest_empty_state_shares": {"Si": 0.0, "O": 0.4, "Hf": 0.59, "Na": 0.0, "Dy": 0.0}, "threshold_shift_V": -0.49, "largest_force_left_eV_per_angstrom": 0.064, "dopants": {"Dy": {"effective_coordination_number": 4.95, "oxygen_bond_angstrom": 2.23, "share_of_its_oxygens_on_Si": 0.82, "share_of_its_oxygens_on_Hf": 0.18}, "Na": {"effective_coordination_number": 4.55, "oxygen_bond_angstrom": 2.393, "share_of_its_oxygens_on_Si": 0.64, "share_of_its_oxygens_on_Hf": 0.44}}, "Si_O_Si_bridges": 41, "oxygens_on_one_Si": 14, "O_O_bonds": 0}, "structure_from_the_learned_potentials": {"cell_angstrom": [10.5, 10.5, 29.0], "elements": "Si O O O O Si Si O O O Si O Si O O Si Si O Si Si O O O O O O O Si O O Si O O O O O O O Si O Si Si O O Si O Si O O O O Si O O O O Si O O O Si O O Si O O Si O O Si Si Si O Hf Hf O O O O O O O O Hf O Hf O O O O O Hf O Hf O Hf O O O O O Hf Hf O O Hf Hf O O O O O Hf Hf O O O O Hf Hf O O O O Hf Hf O O O O Hf Hf O O Hf Hf O Hf Hf O O O Hf O Na Na O O Dy O O Na O Na O Na Na Dy", "tags": "00000101101101110010101010110010110000110110010101101101111000011010010022122212111111222121212112212111221211122211112212211211122222211221221111111111111111", "positions_angstrom": [[2.89, 8.423, 6.029], [7.888, 6.806, 6.378], [8.286, 2.009, 7.356], [9.665, 8.575, 5.881], [4.387, 8.602, 5.454], [9.227, 3.874, 12.013], [6.776, 9.222, 8.911], [4.222, 3.372, 10.061], [0.137, 4.584, 12.669], [8.072, 8.752, 8.047], [3.785, 9.593, 16.486], [0.257, 5.805, 10.379], [1.938, 3.24, 7.096], [5.229, 10.17, 11.308], [9.305, 4.668, 15.53], [9.166, 6.072, 10.14], [1.843, 8.073, 8.571], [3.144, 2.26, 6.617], [0.584, 10.464, 12.753], [1.388, 6.0, 6.571], [6.272, 2.028, 10.795], [4.971, 0.527, 5.864], [5.06, 8.634, 16.213], [1.742, 9.541, 5.672], [8.422, 5.013, 11.163], [8.966, 5.626, 8.566], [8.871, 7.576, 10.599], [9.01, 6.216, 15.441], [0.643, 9.047, 8.029], [0.4, 2.81, 6.792], [0.268, 1.672, 10.406], [2.182, 4.626, 6.334], [3.896, 7.89, 11.49], [8.571, 3.158, 13.257], [7.006, 9.18, 5.619], [5.868, 2.868, 6.308], [1.496, 6.551, 8.103], [10.315, 5.756, 6.274], [2.343, 8.187, 11.645], [6.1, 8.166, 9.943], [8.16, 8.385, 6.453], [6.648, 0.488, 11.168], [7.351, 10.477, 9.734], [10.125, 0.452, 6.402], [8.85, 5.644, 6.942], [1.843, 2.043, 10.648], [0.329, 9.528, 6.492], [1.793, 8.321, 10.124], [4.987, 1.571, 8.368], [9.796, 2.856, 10.859], [1.632, 6.883, 12.361], [9.874, 1.693, 7.373], [0.039, 0.285, 11.202], [7.624, 0.129, 12.35], [2.157, 7.042, 5.594], [7.704, 6.471, 16.507], [5.379, 8.523, 11.403], [2.36, 4.593, 11.197], [0.886, 1.338, 13.497], [5.635, 9.435, 7.784], [4.702, 1.822, 6.775], [6.578, 3.609, 8.67], [3.113, 8.473, 7.646], [1.107, 5.479, 11.696], [2.049, 3.463, 15.37], [1.97, 3.516, 8.681], [2.621, 3.389, 10.155], [10.328, 1.296, 8.858], [8.047, 4.34, 6.478], [5.54, 2.643, 9.494], [7.188, 3.207, 7.2], [5.518, 9.542, 6.171], [3.495, 2.132, 21.718], [10.494, 0.662, 23.111], [1.461, 7.328, 17.399], [6.99, 2.131, 21.723], [5.24, 4.619, 23.488], [5.245, 7.06, 23.539], [2.087, 6.572, 15.676], [5.246, 9.868, 23.484], [7.175, 8.433, 17.975], [6.247, 8.027, 12.613], [8.834, 8.684, 19.895], [3.316, 9.856, 19.379], [2.993, 8.69, 17.684], [10.352, 4.536, 19.378], [10.491, 4.66, 21.531], [10.489, 7.383, 21.726], [10.5, 9.911, 21.527], [9.045, 0.637, 19.067], [1.747, 9.866, 23.482], [5.817, 6.972, 16.976], [3.492, 4.66, 21.533], [3.595, 4.58, 19.344], [10.492, 2.134, 21.725], [6.92, 4.588, 19.379], [2.788, 5.816, 17.985], [3.493, 7.381, 21.728], [8.74, 4.619, 23.487], [6.974, 3.485, 17.672], [6.997, 7.379, 21.72], [3.118, 4.925, 16.114], [8.973, 7.462, 18.114], [1.788, 8.647, 19.947], [1.747, 1.807, 23.535], [3.495, 0.661, 23.109], [5.326, 2.128, 17.277], [8.739, 7.064, 23.546], [0.065, 8.882, 17.872], [6.737, 0.955, 18.182], [8.64, 3.382, 19.888], [3.499, 9.906, 21.528], [6.993, 5.913, 23.115], [8.741, 3.249, 22.013], [5.243, 9.182, 19.83], [3.771, 3.453, 17.647], [0.313, 6.348, 18.711], [1.776, 3.809, 19.848], [6.992, 0.664, 23.114], [8.742, 8.499, 22.011], [5.227, 3.446, 19.909], [1.74, 4.616, 23.487], [8.747, 9.872, 23.479], [9.025, 1.724, 15.99], [8.619, 2.172, 17.806], [1.742, 8.497, 22.011], [8.464, 5.84, 19.182], [1.792, 0.668, 19.21], [4.987, 5.574, 15.817], [5.24, 1.812, 23.541], [5.242, 3.251, 22.013], [5.246, 8.497, 22.012], [1.736, 7.058, 23.541], [6.993, 9.909, 21.53], [10.488, 5.912, 23.116], [7.123, 9.878, 19.336], [5.55, 2.161, 15.438], [1.743, 3.249, 22.011], [3.49, 5.911, 23.118], [2.822, 10.006, 15.332], [8.741, 1.812, 23.54], [6.994, 4.657, 21.532], [0.158, 10.047, 19.457], [8.677, 6.814, 14.024], [6.93, 4.149, 14.985], [9.619, 9.481, 9.64], [5.448, 5.888, 18.728], [10.068, 7.132, 16.314], [8.351, 8.379, 12.619], [1.968, 9.525, 12.458], [4.126, 0.374, 17.561], [1.834, 2.15, 17.519], [10.338, 3.26, 17.891], [3.083, 1.479, 14.252], [10.09, 9.44, 13.447], [7.486, 1.263, 14.285], [1.307, 8.29, 14.429], [10.406, 2.978, 14.746]]}, "structure_after_r2SCAN": {"cell_angstrom": [10.5, 10.5, 29.0], "elements": "Si O O O O Si Si O O O Si O Si O O Si Si O Si Si O O O O O O O Si O O Si O O O O O O O Si O Si Si O O Si O Si O O O O Si O O O O Si O O O Si O O Si O O Si O O Si Si Si O Hf Hf O O O O O O O O Hf O Hf O O O O O Hf O Hf O Hf O O O O O Hf Hf O O Hf Hf O O O O O Hf Hf O O O O Hf Hf O O O O Hf Hf O O O O Hf Hf O O Hf Hf O Hf Hf O O O Hf O Na Na O O Dy O O Na O Na O Na Na Dy", "tags": "00000101101101110010101010110010110000110110010101101101111000011010010022122212111111222121212112212111221211122211112212211211122222211221221111111111111111", "positions_angstrom": [[2.89, 8.423, 6.029], [7.888, 6.806, 6.378], [8.286, 2.009, 7.356], [9.665, 8.575, 5.881], [4.387, 8.602, 5.454], [9.332, 3.826, 12.048], [6.776, 9.222, 8.911], [4.256, 3.366, 10.053], [0.236, 4.558, 12.675], [8.072, 8.752, 8.047], [4.084, 9.482, 16.511], [0.305, 5.759, 10.359], [1.938, 3.24, 7.096], [5.306, 10.132, 11.381], [9.55, 4.624, 15.512], [9.208, 6.02, 10.145], [1.843, 8.073, 8.571], [3.144, 2.26, 6.617], [0.686, 10.423, 12.745], [1.388, 6.0, 6.571], [6.292, 2.001, 10.801], [4.971, 0.527, 5.864], [5.378, 8.552, 16.213], [1.742, 9.541, 5.672], [8.505, 4.949, 11.19], [8.966, 5.626, 8.566], [8.922, 7.525, 10.614], [9.269, 6.172, 15.44], [0.643, 9.047, 8.029], [0.4, 2.81, 6.792], [0.332, 1.626, 10.395], [2.182, 4.626, 6.334], [3.974, 7.848, 11.518], [8.724, 3.093, 13.306], [7.006, 9.18, 5.619], [5.868, 2.868, 6.308], [1.496, 6.551, 8.103], [10.315, 5.756, 6.274], [2.422, 8.156, 11.639], [6.131, 8.161, 9.949], [8.16, 8.385, 6.453], [6.707, 0.468, 11.182], [7.353, 10.48, 9.721], [10.125, 0.452, 6.402], [8.85, 5.644, 6.942], [1.912, 1.994, 10.605], [0.329, 9.528, 6.492], [1.864, 8.318, 10.125], [4.987, 1.571, 8.368], [9.889, 2.81, 10.894], [1.685, 6.857, 12.331], [9.874, 1.693, 7.373], [0.133, 0.233, 11.194], [7.734, 0.09, 12.317], [2.157, 7.042, 5.594], [7.996, 6.426, 16.528], [5.458, 8.483, 11.435], [2.413, 4.564, 11.182], [1.041, 1.288, 13.483], [5.635, 9.435, 7.784], [4.702, 1.822, 6.775], [6.578, 3.609, 8.67], [3.113, 8.473, 7.646], [1.166, 5.453, 11.672], [2.308, 3.377, 15.403], [1.97, 3.516, 8.681], [2.658, 3.364, 10.133], [10.328, 1.296, 8.858], [8.047, 4.34, 6.478], [5.566, 2.624, 9.496], [7.188, 3.207, 7.2], [5.518, 9.542, 6.171], [3.832, 2.077, 21.751], [10.831, 0.606, 23.144], [1.783, 7.234, 17.398], [7.327, 2.076, 21.755], [5.576, 4.564, 23.521], [5.582, 7.005, 23.572], [2.409, 6.478, 15.675], [5.583, 9.813, 23.517], [7.481, 8.34, 18.029], [6.355, 7.95, 12.609], [9.178, 8.598, 19.918], [3.645, 9.767, 19.405], [3.341, 8.568, 17.726], [10.675, 4.458, 19.402], [10.828, 4.604, 21.564], [10.826, 7.328, 21.758], [10.837, 9.855, 21.56], [9.384, 0.546, 19.077], [2.084, 9.81, 23.515], [6.116, 6.897, 17.016], [3.829, 4.605, 21.565], [3.921, 4.495, 19.356], [10.829, 2.079, 21.758], [7.243, 4.501, 19.408], [3.106, 5.729, 17.996], [3.83, 7.325, 21.761], [9.077, 4.564, 23.519], [7.281, 3.393, 17.71], [7.334, 7.324, 21.752], [3.424, 4.833, 16.124], [9.297, 7.376, 18.13], [2.127, 8.568, 19.98], [2.084, 1.752, 23.567], [3.832, 0.606, 23.142], [5.643, 2.026, 17.302], [9.076, 7.008, 23.579], [0.401, 8.787, 17.892], [7.057, 0.859, 18.215], [8.964, 3.302, 19.92], [3.836, 9.85, 21.56], [7.33, 5.858, 23.148], [9.078, 3.194, 22.046], [5.575, 9.111, 19.87], [4.091, 3.361, 17.672], [0.631, 6.257, 18.705], [2.102, 3.736, 19.876], [7.328, 0.608, 23.146], [9.079, 8.444, 22.043], [5.555, 3.369, 19.946], [2.077, 4.56, 23.52], [9.084, 9.817, 23.512], [9.321, 1.657, 16.016], [8.932, 2.09, 17.836], [2.079, 8.441, 22.043], [8.791, 5.748, 19.191], [2.123, 0.57, 19.228], [5.305, 5.478, 15.87], [5.577, 1.757, 23.574], [5.579, 3.196, 22.046], [5.582, 8.442, 22.045], [2.073, 7.002, 23.573], [7.33, 9.854, 21.563], [10.825, 5.856, 23.149], [7.458, 9.792, 19.367], [5.863, 2.039, 15.473], [2.08, 3.194, 22.044], [3.827, 5.856, 23.151], [3.074, 9.862, 15.382], [9.078, 1.757, 23.573], [7.331, 4.602, 21.564], [0.492, 9.95, 19.481], [8.92, 6.792, 14.033], [7.196, 4.042, 14.976], [9.609, 9.464, 9.645], [5.766, 5.806, 18.771], [10.367, 7.057, 16.301], [8.456, 8.324, 12.627], [2.063, 9.481, 12.476], [4.438, 0.267, 17.57], [2.131, 2.08, 17.546], [10.644, 3.196, 17.907], [3.254, 1.311, 14.25], [10.18, 9.428, 13.466], [7.797, 1.137, 14.299], [1.391, 8.219, 14.484], [10.644, 2.928, 14.764]]}, "notes_on_the_results": {"known_limit": "Where our DFT code holds a lanthanide's 4f shell in the core, it uses pslibrary's PAW files with an added f projector. That projector was set by agreement with VASP, so a repeat in VASP isn't wholly independent. "}, "run_times": ["melt and quench of 2 cells with the learned potential PET-MAD, 64 runs (158 atoms): 2,603 to 5,170 s each on 4 vCPUs (AMD EPYC, Intel Xeon).", "r²SCAN relaxation in our DFT code, 127 runs (158 atoms): 119 to 779 s each on 16 vCPUs (AMD EPYC, Intel Xeon).", "HSE06 single point in our DFT code, 4 runs (158 atoms): 431 to 1,361 s each on 16 vCPUs (AMD EPYC, Intel Xeon)."]}